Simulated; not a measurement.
{"formula": "Rb2PaI5Br", "space_group": "I4mm", "property": "effective masses", "method": {"name": "r²SCAN+rVV10 without spin–orbit coupling or phonons, as the bare bands' conductivity masses, averaged over each edge's carriers at 300 K", "program": "The DFT code and BoltzTraP2 26.3.1"}, "notes": ["A carrier's mass is the harmonic mean over directions.", "The distance to the next band is the least at one k-point, among the states within 0.1 eV of the edge.", "The masses are averaged over magnetic domains.", "The moments are held in their order, which a real crystal may have lost at 300 K. Another order, even of nearly the same energy, can halve or double a heavy mass.", "Values are capped at 50 mₑ. A heavier mass is only rough, and the interpolation's noise can make it far too light.", "In reality an actinide's 5f bands are much changed by spin–orbit coupling and by correlation, which are left out, so the figures for any edge that is made of them are only a rough guide.", "The remaining notes are on the crystal's structure and ground state.", "Few compounds of Pa have been made, so a missing competing phase is likelier than usual.", "A partly filled 5f shell has several states in r²SCAN, and a calculation can end in one that is up to 0.1 eV per atom above the lowest, with another gap and another ranking of the magnetic orders.", "r²SCAN puts the filled 5f levels of protactinium too high and the empty ones too low, so the real gap may be much wider than r²SCAN's, as it was by 1.5 to 2 eV in our tests of three dioxides.", "With spin–orbit coupling a gap in r²SCAN+rVV10 is usually too narrow, so it needn't be nearer the real one than the gap without.", "r²SCAN+rVV10 can choose the wrong magnetic order, or give one to a crystal that really has none."], "caution": "Some of these results are doubtful; see the notes after them.", "structure": {"cell": {"a": 8.367, "c": 11.305}, "sites": [["Rb", "4b", 0, 0.5, 0], ["Pa", "2a", 0, 0, 0.2541], ["I", "2a", 0, 0, 0.9889], ["I", "8c", 0.2444, 0.2444, 0.7472], ["Br", "2a", 0, 0, 0.4987]], "relaxed_in": "r²SCAN+rVV10", "starting_structure": "a calculated one from the Alexandria database"}, "values": {"electron_mass_mₑ": 16, "electron_masses_by_direction_mₑ": {"in the ab plane": 21, "along c": 11}, "electron_density_of_states_mass_mₑ": 13, "effective_density_of_conduction_states_at_300_K_per_cm3": 1.2e+21, "distance_to_the_next_conduction_band_of_its_spin_eV": 0.0, "hole_mass_mₑ": "over 50", "hole_masses_by_direction_mₑ": {"in the ab plane": "over 50", "along c": "over 50"}, "hole_density_of_states_mass_mₑ": 20, "effective_density_of_valence_states_at_300_K_per_cm3": 2.3e+21, "distance_to_the_next_valence_band_of_its_spin_eV": 1.46}, "ground_state": {"method": "r²SCAN+rVV10", "program": "dft", "energy_above_hull_meV_per_atom": 25, "magnetic_order": "antiferromagnetic"}, "notes_on_the_results": {"notes": ["Holes: 6300 mₑ in the ab plane and 3500 along c, with a harmonic mean of 5000. Their density-of-states mass, with all bands and valleys, is 20.3 mₑ. At the edge's own wavevector, the next band of its spin lies 1.88 eV lower. Among the states within 0.1 eV of the edge, that vertical distance falls to about 1.46 eV.", "The gap of these bands, 1.17 eV, is well under HSE06's, 3.23, so their edges may be other states than the real ones, or have other shapes.", "The magnetic cell is twice as large as the crystal's primitive cell. That folds the bands, so the next band can be the same one, brought from another wavevector.", "The remaining notes are on the crystal's structure and ground state.", "The ground state's moments on protactinium are the spins alone, without the orbital moments that spin–orbit coupling brings. The real moments on protactinium, and their order, may be quite different, or they may vanish.", "The spins lie 8.2 Å or more apart and hardly couple, so they would be paramagnetic at all but the lowest temperatures."], "on_the_method": {"known_error": "We have no test on magnets or on bands as narrow as its electrons' and holes', whose masses depend strongly on the functional, and whose real carriers often hop as small polarons."}}, "run_times": {"this_property": ["r²SCAN+rVV10 single point with band energies, 6 runs (18 atoms, 64 k-points, spin-polarised): from 38 s (bands at 1 k-point) to 4.0 min (bands at 320 k-points) on 16 vCPUs, summing to 10 min.", "BoltzTraP2, band interpolation and Boltzmann transport (18 atoms, 12 bands, 106 irreducible k-points): 4 s on 4 vCPUs (AMD EPYC).", "Together these used 2.8 vCPU-hours."]}}